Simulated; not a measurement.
{"formula": "Na2ZrGeSe4", "space_group": "P2/m", "property": "Bader charges", "method": {"name": "r²SCAN, with Bader's analysis of the density", "program": "our DFT code", "known_error": "In our tests on over 100 crystals, our DFT code's and VASP's mean charges of an element differed by 0.01 e in the median, and by about 0.3 e at most, in perchlorates, where our DFT code's match a calculation with all the electrons."}, "notes": ["Sites are numbered by element in the order of the structure's list, and are given only where an element's atoms differ by 0.05 e or more.", "A Bader charge is not an oxidation state: in a salt it's usually smaller, and in an alloy it also counts how the atoms share the space.", "Our own script averages the atoms' charges, and gives any maximum of the density on a bond between two like atoms of a non-metal or metalloid to those atoms."], "caution": "The crystal's structure or ground state is in some doubt; see the notes after the results.", "structure": {"cell": {"a": 6.979, "b": 3.965, "c": 7.163, "beta": 107.91}, "sites": [["Na", "1a", 0, 0, 0], ["Na", "1e", 0.5, 0.5, 0], ["Zr", "1f", 0, 0.5, 0.5], ["Ge", "1g", 0.5, 0, 0.5], ["Se", "2m", 0.2338, 0, 0.7191], ["Se", "2n", 0.2487, 0.5, 0.2797]], "relaxed_in": "r²SCAN", "starting_structure": "a calculated one from the Alexandria database"}, "values": {"mean_charges_e": {"Na": 0.86, "Zr": 2.04, "Ge": 0.81, "Se": -1.14}, "charges_of_unlike_sites_e": {"Se1": -1.18, "Se2": -1.1}, "mean_basin_volumes_Å3": {"Na": 9.6, "Zr": 13.9, "Ge": 17.3, "Se": 34.6}}, "ground_state": {"method": "r²SCAN", "program": "our DFT code", "energy_above_hull_meV_per_atom": 35, "magnetic_order": "none"}, "notes_on_the_results": {"notes": ["The remaining notes are on the crystal's structure and ground state.", "In r²SCAN, a gap as narrow as this crystal's is often half the real one, or less."]}, "run_times": {"this_property": ["Our DFT code, r²SCAN single point with Bader charges (8 atoms, 240 k-points): 33 s on 4 vCPUs (Intel Xeon)."]}}